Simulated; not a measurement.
{"material": "amorphous Ge₀.₆Al₀.₄O₁.₈ on 4H-SiC", "family": "amorphous insulators on GaN and silicon carbide", "design": {"channel": "4H-SiC", "host": "Ge", "guest": "Al", "share": 0.4, "nitrogen": 0}, "what": "one periodic stack of amorphous Ge₀.₆Al₀.₄O₁.₈ and 4H-SiC(0001), with two interfaces", "formula": "Al16C120Ge24H24O84Si120", "method": "Quenched from the melt with the learned potential PET-MAD, and partly relaxed in r²SCAN with the channel's inner planes held. The barriers use this stack's line-up, HSE06 edges for the channel, and dielectric-dependent PBE0 edges for the vibrating glass. The channel is two mirrored halves, whose backs are capped with hydrogen and face each other across a gap.", "check_against_measurements": {"summary": "Barriers for holes were compared with 18 photoemission values from three groups, mostly of simple oxides on GaN. A change of insulator within one group's values was 0.63 eV off, against 1.03 eV for predicting no change, but among the metal oxides alone it was hardly better than predicting no change. Barriers for electrons failed the same check (1.6 eV off, no better than no change), and oxynitrides, the interface's own dipole and the other properties are unchecked.", "properties": {"barrier for holes": {"bar": "missed, with an error in a change of 0.63 eV, where 0.5 was allowed and predicting no change gives 1.03", "least_change_taken_as_resolved": "0.65 eV"}}, "failed": {"barrier for electrons": "an error in a change of 1.63 eV, against a bar of 0.50 and 1.60 for predicting no change"}}, "known_limit": "Against 12 measured cases on GaN and SiC, ten of this method's conduction edges were within about 0.8 eV, as often high as low. MgO's was about 3 eV too low, and that of an oxide of Al and Ti 1.5 eV too high. So a change in the barrier for electrons between insulators was no better than predicting none.", "caveats": ["By our own rule, a cell is partly crystallised if its cations' strongest Bragg peak is over half a perfect crystal's. Glassy ones have 0.15 to 0.4 of it, and some lie between.", "The hybrid's gaps of these glasses can miss those of real films by about 2 eV either way. Silica's is 9.9 eV against a measured 8.9 (Afanas'ev and Stesmans, 2000), and MgO's barriers on GaN are 2.3 eV for holes and 0.1 for electrons, against a measured 1.2 and 2.8 (Supardan and colleagues, 2019)."], "quench_ps": 13.8, "partly_crystallised": false, "strongest_bragg_peak_of_the_cations": 0.22, "barriers_ev": {"electrons": -0.348, "holes": 3.875}, "r2scan_gap_at_one_k_point_ev": 1.724, "largest_force_left_ev_angstrom": 0.13, "structure_from_learned_potential": {"lattice_angstrom": [[9.228, 5.328, 0.0], [-9.228, 5.328, 0.0], [0.0, 0.0, 46.117]], "sites_fractional": [["Si", 0.0009, 0.5014, 0.5931], ["Si", 0.1656, 0.8353, 0.5937], ["Si", 0.0038, 0.0051, 0.5951], ["Si", 0.1674, 0.3323, 0.5932], ["Si", 0.3316, 0.6696, 0.5926], ["Si", 0.3363, 0.1663, 0.593], ["Si", 0.4946, 0.5011, 0.5964], ["Si", 0.6632, 0.8366, 0.5959], ["Si", 0.5001, 0.0025, 0.595], ["Si", 0.6657, 0.3363, 0.5944], ["Si", 0.832, 0.6691, 0.5939], ["Si", 0.8311, 0.1733, 0.5965], ["C", 0.1644, 0.6678, 0.58], ["C", 0.3329, 0.9983, 0.58], ["C", 0.169, 0.1677, 0.5797], ["C", 0.3324, 0.502, 0.5806], ["C", 0.4985, 0.8352, 0.5803], ["C", 0.5007, 0.3386, 0.581], ["C", 0.6631, 0.6677, 0.5821], ["C", 0.8335, 0.0045, 0.5826], ["C", 0.6655, 0.1693, 0.5806], ["C", 0.8348, 0.5026, 0.5806], ["C", 0.9992, 0.8359, 0.5808], ["C", 0.9999, 0.3346, 0.5807], ["Si", 0.166, 0.6667, 0.5393], ["Si", 0.3334, 0.9994, 0.5396], ["Si", 0.1668, 0.1665, 0.5395], ["Si", 0.3337, 0.5002, 0.5397], ["Si", 0.5001, 0.834, 0.5398], ["Si", 0.5002, 0.3348, 0.54], ["Si", 0.6655, 0.6666, 0.5405], ["Si", 0.8332, 0.0011, 0.5409], ["Si", 0.6664, 0.1668, 0.5401], ["Si", 0.8336, 0.5002, 0.5397], ["Si", 0.9999, 0.8341, 0.5399], ["Si", 0.9994, 0.333, 0.5398], ["C", 0.1667, 0.5, 0.5261], ["C", 0.3333, 0.8333, 0.5261], ["C", 0.1667, 1.0, 0.5261], ["C", 0.3333, 0.3333, 0.5261], ["C", 0.5, 0.6667, 0.5261], ["C", 0.5, 0.1667, 0.5261], ["C", 0.6667, 0.5, 0.5261], ["C", 0.8333, 0.8333, 0.5261], ["C", 0.6667, 1.0, 0.5261], ["C", 0.8333, 0.3333, 0.5261], ["C", 0.0, 0.6667, 0.5261], ["C", 0.0, 0.1667, 0.5261], ["Si", 0.1667, 0.5, 0.485], ["Si", 0.3333, 0.8333, 0.485], ["Si", 0.1667, 1.0, 0.485], ["Si", 0.3333, 0.3333, 0.485], ["Si", 0.5, 0.6667, 0.485], ["Si", 0.5, 0.1667, 0.485], ["Si", 0.6667, 0.5, 0.485], ["Si", 0.8333, 0.8333, 0.485], ["Si", 0.6667, 1.0, 0.485], ["Si", 0.8333, 0.3333, 0.485], ["Si", 0.0, 0.6667, 0.485], ["Si", 0.0, 0.1667, 0.485], ["C", 0.1667, 0.6667, 0.4714], ["C", 0.3333, 0.0, 0.4714], ["C", 0.1667, 0.1667, 0.4714], ["C", 0.3333, 0.5, 0.4714], ["C", 0.5, 0.8333, 0.4714], ["C", 0.5, 0.3333, 0.4714], ["C", 0.6667, 0.6667, 0.4714], ["C", 0.8333, 0.0, 0.4714], ["C", 0.6667, 0.1667, 0.4714], ["C", 0.8333, 0.5, 0.4714], ["C", 0.0, 0.8333, 0.4714], ["C", 0.0, 0.3333, 0.4714], ["Si", 0.1667, 0.6667, 0.4304], ["Si", 0.3333, 0.0, 0.4304], ["Si", 0.1667, 0.1667, 0.4304], ["Si", 0.3333, 0.5, 0.4304], ["Si", 0.5, 0.8333, 0.4304], ["Si", 0.5, 0.3333, 0.4304], ["Si", 0.6667, 0.6667, 0.4304], ["Si", 0.8333, 0.0, 0.4304], ["Si", 0.6667, 0.1667, 0.4304], ["Si", 0.8333, 0.5, 0.4304], ["Si", 0.0, 0.8333, 0.4304], ["Si", 0.0, 0.3333, 0.4304], ["C", 1.0, 0.5, 0.4169], ["C", 0.1667, 0.8333, 0.4169], ["C", 0.0, 0.0, 0.4169], ["C", 0.1667, 0.3333, 0.4169], ["C", 0.3333, 0.6667, 0.4169], ["C", 0.3333, 0.1667, 0.4169], ["C", 0.5, 0.5, 0.4169], ["C", 0.6667, 0.8333, 0.4169], ["C", 0.5, 1.0, 0.4169], ["C", 0.6667, 0.3333, 0.4169], ["C", 0.8333, 0.6667, 0.4169], ["C", 0.8333, 0.1667, 0.4169], ["Si", 1.0, 0.5, 0.3758], ["Si", 0.1667, 0.8333, 0.3758], ["Si", 0.0, 0.0, 0.3758], ["Si", 0.1667, 0.3333, 0.3758], ["Si", 0.3333, 0.6667, 0.3758], ["Si", 0.3333, 0.1667, 0.3758], ["Si", 0.5, 0.5, 0.3758], ["Si", 0.6667, 0.8333, 0.3758], ["Si", 0.5, 1.0, 0.3758], ["Si", 0.6667, 0.3333, 0.3758], ["Si", 0.8333, 0.6667, 0.3758], ["Si", 0.8333, 0.1667, 0.3758], ["C", 0.1667, 0.6667, 0.3622], ["C", 0.3333, 0.0, 0.3622], ["C", 0.1667, 0.1667, 0.3622], ["C", 0.3333, 0.5, 0.3622], ["C", 0.5, 0.8333, 0.3622], ["C", 0.5, 0.3333, 0.3622], ["C", 0.6667, 0.6667, 0.3622], ["C", 0.8333, 0.0, 0.3622], ["C", 0.6667, 0.1667, 0.3622], ["C", 0.8333, 0.5, 0.3622], ["C", 0.0, 0.8333, 0.3622], ["C", 0.0, 0.3333, 0.3622], ["H", 0.1667, 0.6667, 0.339], ["H", 0.3333, 0.0, 0.339], ["H", 0.1667, 0.1667, 0.339], ["H", 0.3333, 0.5, 0.339], ["H", 0.5, 0.8333, 0.339], ["H", 0.5, 0.3333, 0.339], ["H", 0.6667, 0.6667, 0.339], ["H", 0.8333, 0.0, 0.339], ["H", 0.6667, 0.1667, 0.339], ["H", 0.8333, 0.5, 0.339], ["H", 0.0, 0.8333, 0.339], ["H", 0.0, 0.3333, 0.339], ["Si", 0.0022, 0.5038, 1.0], ["Si", 0.1668, 0.8395, 1.0], ["Si", 0.0009, 0.0018, 0.9997], ["Si", 0.1656, 0.3363, 0.9992], ["Si", 0.333, 0.6673, 0.0017], ["Si", 0.3321, 0.171, 0.0016], ["Si", 0.4996, 0.5034, 0.0007], ["Si", 0.6647, 0.834, 0.9991], ["Si", 0.5003, 0.0044, 0.0011], ["Si", 0.6636, 0.3352, 0.0008], ["Si", 0.8323, 0.6663, 0.9977], ["Si", 0.8324, 0.1786, 0.9976], ["C", 0.1681, 0.6718, 0.0133], ["C", 0.3337, 0.0034, 0.0144], ["C", 0.1645, 0.1699, 0.0142], ["C", 0.3327, 0.5014, 0.0145], ["C", 0.4997, 0.8352, 0.0136], ["C", 0.4996, 0.3375, 0.014], ["C", 0.6685, 0.67, 0.0132], ["C", 0.8315, 0.0055, 0.0105], ["C", 0.6666, 0.1703, 0.014], ["C", 0.8335, 0.5019, 0.0129], ["C", 0.9971, 0.8328, 0.0134], ["C", 0.9992, 0.3359, 0.0136], ["Si", 0.1668, 0.6676, 0.0546], ["Si", 0.3332, 0.0004, 0.0549], ["Si", 0.166, 0.1673, 0.0546], ["Si", 0.333, 0.4998, 0.0549], ["Si", 0.5, 0.8334, 0.0547], ["Si", 0.4999, 0.3342, 0.0548], ["Si", 0.6676, 0.6676, 0.0542], ["Si", 0.8331, 0.0014, 0.0534], ["Si", 0.6673, 0.1676, 0.0547], ["Si", 0.8336, 0.5007, 0.0542], ["Si", 0.999, 0.8327, 0.0542], ["Si", 0.9994, 0.3331, 0.0543], ["C", 0.1667, 0.5, 0.0681], ["C", 0.3333, 0.8333, 0.0681], ["C", 0.1667, 1.0, 0.0681], ["C", 0.3333, 0.3333, 0.0681], ["C", 0.5, 0.6667, 0.0681], ["C", 0.5, 0.1667, 0.0681], ["C", 0.6667, 0.5, 0.0681], ["C", 0.8333, 0.8333, 0.0681], ["C", 0.6667, 1.0, 0.0681], ["C", 0.8333, 0.3333, 0.0681], ["C", 0.0, 0.6667, 0.0681], ["C", 0.0, 0.1667, 0.0681], ["Si", 0.1667, 0.5, 0.1092], ["Si", 0.3333, 0.8333, 0.1092], ["Si", 0.1667, 1.0, 0.1092], ["Si", 0.3333, 0.3333, 0.1092], ["Si", 0.5, 0.6667, 0.1092], ["Si", 0.5, 0.1667, 0.1092], ["Si", 0.6667, 0.5, 0.1092], ["Si", 0.8333, 0.8333, 0.1092], ["Si", 0.6667, 1.0, 0.1092], ["Si", 0.8333, 0.3333, 0.1092], ["Si", 0.0, 0.6667, 0.1092], ["Si", 0.0, 0.1667, 0.1092], ["C", 0.1667, 0.6667, 0.1229], ["C", 0.3333, 0.0, 0.1229], ["C", 0.1667, 0.1667, 0.1229], ["C", 0.3333, 0.5, 0.1229], ["C", 0.5, 0.8333, 0.1229], ["C", 0.5, 0.3333, 0.1229], ["C", 0.6667, 0.6667, 0.1229], ["C", 0.8333, 0.0, 0.1229], ["C", 0.6667, 0.1667, 0.1229], ["C", 0.8333, 0.5, 0.1229], ["C", 0.0, 0.8333, 0.1229], ["C", 0.0, 0.3333, 0.1229], ["Si", 0.1667, 0.6667, 0.1638], ["Si", 0.3333, 0.0, 0.1638], ["Si", 0.1667, 0.1667, 0.1638], ["Si", 0.3333, 0.5, 0.1638], ["Si", 0.5, 0.8333, 0.1638], ["Si", 0.5, 0.3333, 0.1638], ["Si", 0.6667, 0.6667, 0.1638], ["Si", 0.8333, 0.0, 0.1638], ["Si", 0.6667, 0.1667, 0.1638], ["Si", 0.8333, 0.5, 0.1638], ["Si", 0.0, 0.8333, 0.1638], ["Si", 0.0, 0.3333, 0.1638], ["C", 1.0, 0.5, 0.1773], ["C", 0.1667, 0.8333, 0.1773], ["C", 0.0, 0.0, 0.1773], ["C", 0.1667, 0.3333, 0.1773], ["C", 0.3333, 0.6667, 0.1773], ["C", 0.3333, 0.1667, 0.1773], ["C", 0.5, 0.5, 0.1773], ["C", 0.6667, 0.8333, 0.1773], ["C", 0.5, 1.0, 0.1773], ["C", 0.6667, 0.3333, 0.1773], ["C", 0.8333, 0.6667, 0.1773], ["C", 0.8333, 0.1667, 0.1773], ["Si", 1.0, 0.5, 0.2184], ["Si", 0.1667, 0.8333, 0.2184], ["Si", 0.0, 0.0, 0.2184], ["Si", 0.1667, 0.3333, 0.2184], ["Si", 0.3333, 0.6667, 0.2184], ["Si", 0.3333, 0.1667, 0.2184], ["Si", 0.5, 0.5, 0.2184], ["Si", 0.6667, 0.8333, 0.2184], ["Si", 0.5, 1.0, 0.2184], ["Si", 0.6667, 0.3333, 0.2184], ["Si", 0.8333, 0.6667, 0.2184], ["Si", 0.8333, 0.1667, 0.2184], ["C", 0.1667, 0.6667, 0.2321], ["C", 0.3333, 0.0, 0.2321], ["C", 0.1667, 0.1667, 0.2321], ["C", 0.3333, 0.5, 0.2321], ["C", 0.5, 0.8333, 0.2321], ["C", 0.5, 0.3333, 0.2321], ["C", 0.6667, 0.6667, 0.2321], ["C", 0.8333, 0.0, 0.2321], ["C", 0.6667, 0.1667, 0.2321], ["C", 0.8333, 0.5, 0.2321], ["C", 0.0, 0.8333, 0.2321], ["C", 0.0, 0.3333, 0.2321], ["H", 0.1667, 0.6667, 0.2553], ["H", 0.3333, 0.0, 0.2553], ["H", 0.1667, 0.1667, 0.2553], ["H", 0.3333, 0.5, 0.2553], ["H", 0.5, 0.8333, 0.2553], ["H", 0.5, 0.3333, 0.2553], ["H", 0.6667, 0.6667, 0.2553], ["H", 0.8333, 0.0, 0.2553], ["H", 0.6667, 0.1667, 0.2553], ["H", 0.8333, 0.5, 0.2553], ["H", 0.0, 0.8333, 0.2553], ["H", 0.0, 0.3333, 0.2553], ["O", 0.8721, 0.1637, 0.7309], ["O", 0.6438, 0.8172, 0.9632], ["O", 0.7102, 0.9946, 0.6819], ["O", 0.1317, 0.6774, 0.6792], ["Ge", 0.2651, 0.912, 0.8602], ["O", 0.9882, 0.8293, 0.6779], ["Ge", 0.1744, 0.5875, 0.6522], ["Al", 0.7109, 0.8494, 0.7012], ["O", 0.4129, 0.737, 0.8627], ["O", 0.6642, 0.3301, 0.8497], ["O", 0.4443, 0.3141, 0.9], ["O", 0.8313, 0.2031, 0.6315], ["O", 0.6389, 0.1666, 0.9138], ["O", 0.453, 0.6015, 0.9128], ["Ge", 0.8254, 0.684, 0.6656], ["O", 0.1504, 0.0902, 0.9165], ["Ge", 0.0366, 0.3093, 0.7447], ["Ge", 0.5683, 0.0334, 0.7758], ["O", 0.6795, 0.3491, 0.6293], ["O", 0.8505, 0.3193, 0.6854], ["O", 0.2077, 0.7784, 0.8862], ["O", 0.3799, 0.17, 0.7357], ["O", 0.7018, 0.3632, 0.7335], ["Al", 0.6284, 0.1778, 0.8707], ["Ge", 0.3193, 0.7051, 0.8952], ["O", 0.2967, 0.3365, 0.8014], ["O", 0.8929, 0.9896, 0.8808], ["Ge", 0.4976, 0.6614, 0.9482], ["Al", 0.8207, 0.3523, 0.6485], ["Ge", 0.8542, 0.4624, 0.7112], ["O", 0.8701, 0.908, 0.7231], ["O", 0.5496, 0.2235, 0.6834], ["O", 0.4813, 0.5158, 0.7538], ["Ge", 0.3587, 0.4436, 0.6622], ["O", 0.1621, 0.8171, 0.629], ["O", 0.4994, 0.5141, 0.9653], ["Ge", 0.1493, 0.845, 0.6659], ["O", 0.4586, 0.8393, 0.9188], ["O", 0.6467, 0.8412, 0.6305], ["Al", 0.303, 0.8001, 0.7994], ["Ge", 0.274, 0.9925, 0.7484], ["O", 0.8282, 0.2079, 0.9617], ["O", 0.725, 0.0025, 0.7764], ["O", 0.2825, 0.9995, 0.6804], ["O", 0.1729, 0.8583, 0.9647], ["O", 0.0091, 0.4601, 0.7309], ["O", 0.0956, 0.9225, 0.7556], ["O", 0.1666, 0.3555, 0.9643], ["Al", 0.0171, 0.9494, 0.8934], ["O", 0.4306, 0.8257, 0.6787], ["O", 0.8419, 0.4595, 0.9192], ["O", 0.8963, 0.4837, 0.8095], ["O", 0.3497, 0.1557, 0.6271], ["Ge", 0.4812, 0.0047, 0.9298], ["O", 0.3344, 0.0267, 0.9226], ["Al", 0.3164, 0.1364, 0.8948], ["O", 0.7394, 0.885, 0.8298], ["Ge", 0.3634, 0.5077, 0.7267], ["Ge", 0.0685, 0.523, 0.8001], ["O", 0.6917, 0.5971, 0.9019], ["O", 0.4805, 0.501, 0.6326], ["O", 0.4343, 0.0708, 0.8703], ["Ge", 0.7035, 0.3576, 0.8135], ["O", 0.3245, 0.1692, 0.9667], ["O", 0.6965, 0.7125, 0.68], ["O", 0.7391, 0.1192, 0.8581], ["Ge", 0.4316, 0.8261, 0.7158], ["O", 0.0142, 0.1667, 0.6813], ["O", 0.0034, 0.4971, 0.6311], ["O", 0.3011, 0.6383, 0.729], ["O", 0.2724, 0.8451, 0.7276], ["O", 0.2254, 0.8516, 0.8257], ["O", 0.5551, 0.0502, 0.7354], ["O", 0.0165, 0.9988, 0.9649], ["O", 0.2212, 0.4835, 0.6732], ["O", 0.8217, 0.6532, 0.9623], ["O", 0.2911, 0.2576, 0.6697], ["O", 0.0004, 0.1688, 0.8302], ["O", 0.5072, 0.0033, 0.6301], ["Al", 0.3905, 0.1638, 0.6631], ["O", 0.0591, 0.3694, 0.7828], ["Al", 0.1076, 0.2384, 0.8009], ["O", 0.4401, 0.4936, 0.8579], ["O", 0.8185, 0.5206, 0.6772], ["Al", 0.1313, 0.6553, 0.7359], ["Al", 0.862, 0.1609, 0.6908], ["O", 0.1716, 0.3258, 0.6284], ["Ge", 0.1804, 0.0183, 0.9489], ["O", 0.5792, 0.8115, 0.7282], ["Al", 0.9205, 0.794, 0.7454], ["Ge", 0.8616, 0.0038, 0.755], ["Ge", 0.5096, 0.493, 0.8918], ["Al", 0.5738, 0.9202, 0.6532], ["O", 0.8331, 0.6679, 0.6288], ["O", 0.0328, 0.1419, 0.7674], ["O", 0.1882, 0.547, 0.9117], ["Ge", 0.4698, 0.4649, 0.7903], ["O", 0.3199, 0.6688, 0.6283], ["O", 0.4905, 0.8551, 0.7939], ["O", 0.6183, 0.4416, 0.7959], ["O", 0.0259, 0.0192, 0.6299], ["O", 0.2372, 0.5999, 0.8185], ["O", 0.0187, 0.5096, 0.9649], ["Ge", 0.7607, 0.304, 0.941], ["Al", 0.1594, 0.4989, 0.9475], ["Ge", 0.5481, 0.2074, 0.7204], ["O", 0.9482, 0.6511, 0.7305], ["O", 0.8084, 0.8223, 0.7728], ["Ge", 0.8362, 0.6253, 0.9246], ["O", 0.1743, 0.0089, 0.8689], ["O", 0.3679, 0.9801, 0.7789], ["Ge", 0.8435, 0.0414, 0.8496], ["O", 0.6517, 0.3311, 0.9653], ["O", 0.3331, 0.6516, 0.9648], ["O", 0.1494, 0.6748, 0.7754], ["O", 0.2006, 0.3458, 0.7308], ["O", 0.6552, 0.2017, 0.7925], ["Al", 0.1097, 0.1719, 0.6522], ["O", 0.9726, 0.7898, 0.9121], ["Al", 0.3996, 0.6084, 0.8385], ["O", 0.4548, 0.513, 0.6954], ["O", 0.5166, 0.0142, 0.9662], ["O", 0.5144, 0.6348, 0.807], ["Al", 0.6571, 0.8237, 0.7972]]}, "structure_after_r2scan": {"lattice_angstrom": [[9.228, 5.328, 0.0], [-9.228, 5.328, 0.0], [0.0, 0.0, 46.117]], "sites_fractional": [["Si", 0.0014, 0.4978, 0.5929], ["Si", 0.166, 0.8318, 0.5935], ["Si", 0.0038, 0.001, 0.5949], ["Si", 0.1687, 0.3286, 0.5933], ["Si", 0.332, 0.6659, 0.5924], ["Si", 0.3366, 0.1625, 0.5929], ["Si", 0.4959, 0.4977, 0.5959], ["Si", 0.664, 0.8328, 0.5955], ["Si", 0.5008, 0.9992, 0.595], ["Si", 0.6664, 0.3327, 0.5943], ["Si", 0.8331, 0.6654, 0.5935], ["Si", 0.8317, 0.169, 0.5962], ["C", 0.1649, 0.6648, 0.5801], ["C", 0.3335, 0.9952, 0.5801], ["C", 0.1694, 0.1646, 0.5797], ["C", 0.3329, 0.4989, 0.5806], ["C", 0.499, 0.8322, 0.5804], ["C", 0.501, 0.335, 0.5811], ["C", 0.6645, 0.6648, 0.5821], ["C", 0.8339, 0.0011, 0.5826], ["C", 0.6659, 0.166, 0.5808], ["C", 0.8351, 0.4991, 0.5806], ["C", 0.9996, 0.8327, 0.5808], ["C", 0.0011, 0.3314, 0.581], ["Si", 0.166, 0.6662, 0.5392], ["Si", 0.3335, 0.9987, 0.5395], ["Si", 0.167, 0.166, 0.5394], ["Si", 0.3337, 0.4995, 0.5396], ["Si", 0.5, 0.8334, 0.5397], ["Si", 0.5004, 0.334, 0.5399], ["Si", 0.6657, 0.6661, 0.5403], ["Si", 0.8333, 0.0005, 0.5407], ["Si", 0.6664, 0.1661, 0.54], ["Si", 0.8338, 0.4995, 0.5396], ["Si", 0.0001, 0.8336, 0.5398], ["Si", 0.9997, 0.3323, 0.5398], ["C", 0.1667, 0.5, 0.5261], ["C", 0.3333, 0.8333, 0.5261], ["C", 0.1667, 1.0, 0.5261], ["C", 0.3333, 0.3333, 0.5261], ["C", 0.5, 0.6667, 0.5261], ["C", 0.5, 0.1667, 0.5261], ["C", 0.6667, 0.5, 0.5261], ["C", 0.8333, 0.8333, 0.5261], ["C", 0.6667, 1.0, 0.5261], ["C", 0.8333, 0.3333, 0.5261], ["C", 0.0, 0.6667, 0.5261], ["C", 0.0, 0.1667, 0.5261], ["Si", 0.1667, 0.5, 0.485], ["Si", 0.3333, 0.8333, 0.485], ["Si", 0.1667, 1.0, 0.485], ["Si", 0.3333, 0.3333, 0.485], ["Si", 0.5, 0.6667, 0.485], ["Si", 0.5, 0.1667, 0.485], ["Si", 0.6667, 0.5, 0.485], ["Si", 0.8333, 0.8333, 0.485], ["Si", 0.6667, 1.0, 0.485], ["Si", 0.8333, 0.3333, 0.485], ["Si", 0.0, 0.6667, 0.485], ["Si", 0.0, 0.1667, 0.485], ["C", 0.1667, 0.6667, 0.4714], ["C", 0.3333, 0.0, 0.4714], ["C", 0.1667, 0.1667, 0.4714], ["C", 0.3333, 0.5, 0.4714], ["C", 0.5, 0.8333, 0.4714], ["C", 0.5, 0.3333, 0.4714], ["C", 0.6667, 0.6667, 0.4714], ["C", 0.8333, 0.0, 0.4714], ["C", 0.6667, 0.1667, 0.4714], ["C", 0.8333, 0.5, 0.4714], ["C", 0.0, 0.8333, 0.4714], ["C", 0.0, 0.3333, 0.4714], ["Si", 0.1667, 0.6667, 0.4304], ["Si", 0.3333, 0.0, 0.4304], ["Si", 0.1667, 0.1667, 0.4304], ["Si", 0.3333, 0.5, 0.4304], ["Si", 0.5, 0.8333, 0.4304], ["Si", 0.5, 0.3333, 0.4304], ["Si", 0.6667, 0.6667, 0.4304], ["Si", 0.8333, 0.0, 0.4304], ["Si", 0.6667, 0.1667, 0.4304], ["Si", 0.8333, 0.5, 0.4304], ["Si", 0.0, 0.8333, 0.4304], ["Si", 0.0, 0.3333, 0.4304], ["C", 1.0, 0.5, 0.4169], ["C", 0.1667, 0.8333, 0.4169], ["C", 0.0, 0.0, 0.4169], ["C", 0.1667, 0.3333, 0.4169], ["C", 0.3333, 0.6667, 0.4169], ["C", 0.3333, 0.1667, 0.4169], ["C", 0.5, 0.5, 0.4169], ["C", 0.6667, 0.8333, 0.4169], ["C", 0.5, 1.0, 0.4169], ["C", 0.6667, 0.3333, 0.4169], ["C", 0.8333, 0.6667, 0.4169], ["C", 0.8333, 0.1667, 0.4169], ["Si", 1.0, 0.5, 0.3758], ["Si", 0.1667, 0.8333, 0.3758], ["Si", 0.0, 0.0, 0.3758], ["Si", 0.1667, 0.3333, 0.3758], ["Si", 0.3333, 0.6667, 0.3758], ["Si", 0.3333, 0.1667, 0.3758], ["Si", 0.5, 0.5, 0.3758], ["Si", 0.6667, 0.8333, 0.3758], ["Si", 0.5, 1.0, 0.3758], ["Si", 0.6667, 0.3333, 0.3758], ["Si", 0.8333, 0.6667, 0.3758], ["Si", 0.8333, 0.1667, 0.3758], ["C", 0.1667, 0.6667, 0.3622], ["C", 0.3333, 0.0, 0.3622], ["C", 0.1667, 0.1667, 0.3622], ["C", 0.3333, 0.5, 0.3622], ["C", 0.5, 0.8333, 0.3622], ["C", 0.5, 0.3333, 0.3622], ["C", 0.6667, 0.6667, 0.3622], ["C", 0.8333, 0.0, 0.3622], ["C", 0.6667, 0.1667, 0.3622], ["C", 0.8333, 0.5, 0.3622], ["C", 0.0, 0.8333, 0.3622], ["C", 0.0, 0.3333, 0.3622], ["H", 0.1667, 0.6667, 0.339], ["H", 0.3333, 0.0, 0.339], ["H", 0.1667, 0.1667, 0.339], ["H", 0.3333, 0.5, 0.339], ["H", 0.5, 0.8333, 0.339], ["H", 0.5, 0.3333, 0.339], ["H", 0.6667, 0.6667, 0.339], ["H", 0.8333, 0.0, 0.339], ["H", 0.6667, 0.1667, 0.339], ["H", 0.8333, 0.5, 0.339], ["H", 0.0, 0.8333, 0.339], ["H", 0.0, 0.3333, 0.339], ["Si", 0.0026, 0.5013, 0.0], ["Si", 0.1662, 0.8362, 0.0002], ["Si", 0.0003, 0.9993, 0.9998], ["Si", 0.1653, 0.3335, 0.9995], ["Si", 0.3334, 0.6652, 0.0017], ["Si", 0.3316, 0.1682, 0.0013], ["Si", 0.4992, 0.5005, 0.0009], ["Si", 0.6649, 0.8315, 0.9992], ["Si", 0.4999, 0.0013, 0.0012], ["Si", 0.6634, 0.3319, 0.0005], ["Si", 0.832, 0.6628, 0.9978], ["Si", 0.8325, 0.1744, 0.9982], ["C", 0.1683, 0.6696, 0.0133], ["C", 0.3338, 0.0011, 0.0142], ["C", 0.1645, 0.1675, 0.0141], ["C", 0.3327, 0.4993, 0.0145], ["C", 0.4998, 0.8331, 0.0135], ["C", 0.4993, 0.3346, 0.0136], ["C", 0.6686, 0.6675, 0.0131], ["C", 0.8316, 0.0027, 0.0107], ["C", 0.6661, 0.1675, 0.0139], ["C", 0.8333, 0.499, 0.0127], ["C", 0.9964, 0.8301, 0.0134], ["C", 0.999, 0.3336, 0.0137], ["Si", 0.1669, 0.6673, 0.0546], ["Si", 0.3332, 1.0, 0.0548], ["Si", 0.166, 0.167, 0.0546], ["Si", 0.333, 0.4994, 0.0549], ["Si", 0.4999, 0.8329, 0.0547], ["Si", 0.4998, 0.3335, 0.0547], ["Si", 0.6676, 0.6671, 0.0542], ["Si", 0.833, 0.0007, 0.0536], ["Si", 0.6671, 0.1671, 0.0547], ["Si", 0.8335, 0.4999, 0.0541], ["Si", 0.9988, 0.8321, 0.0542], ["Si", 0.9994, 0.3327, 0.0544], ["C", 0.1667, 0.5, 0.0681], ["C", 0.3333, 0.8333, 0.0681], ["C", 0.1667, 1.0, 0.0681], ["C", 0.3333, 0.3333, 0.0681], ["C", 0.5, 0.6667, 0.0681], ["C", 0.5, 0.1667, 0.0681], ["C", 0.6667, 0.5, 0.0681], ["C", 0.8333, 0.8333, 0.0681], ["C", 0.6667, 1.0, 0.0681], ["C", 0.8333, 0.3333, 0.0681], ["C", 0.0, 0.6667, 0.0681], ["C", 0.0, 0.1667, 0.0681], ["Si", 0.1667, 0.5, 0.1092], ["Si", 0.3333, 0.8333, 0.1092], ["Si", 0.1667, 1.0, 0.1092], ["Si", 0.3333, 0.3333, 0.1092], ["Si", 0.5, 0.6667, 0.1092], ["Si", 0.5, 0.1667, 0.1092], ["Si", 0.6667, 0.5, 0.1092], ["Si", 0.8333, 0.8333, 0.1092], ["Si", 0.6667, 1.0, 0.1092], ["Si", 0.8333, 0.3333, 0.1092], ["Si", 0.0, 0.6667, 0.1092], ["Si", 0.0, 0.1667, 0.1092], ["C", 0.1667, 0.6667, 0.1229], ["C", 0.3333, 0.0, 0.1229], ["C", 0.1667, 0.1667, 0.1229], ["C", 0.3333, 0.5, 0.1229], ["C", 0.5, 0.8333, 0.1229], ["C", 0.5, 0.3333, 0.1229], ["C", 0.6667, 0.6667, 0.1229], ["C", 0.8333, 0.0, 0.1229], ["C", 0.6667, 0.1667, 0.1229], ["C", 0.8333, 0.5, 0.1229], ["C", 0.0, 0.8333, 0.1229], ["C", 0.0, 0.3333, 0.1229], ["Si", 0.1667, 0.6667, 0.1638], ["Si", 0.3333, 0.0, 0.1638], ["Si", 0.1667, 0.1667, 0.1638], ["Si", 0.3333, 0.5, 0.1638], ["Si", 0.5, 0.8333, 0.1638], ["Si", 0.5, 0.3333, 0.1638], ["Si", 0.6667, 0.6667, 0.1638], ["Si", 0.8333, 0.0, 0.1638], ["Si", 0.6667, 0.1667, 0.1638], ["Si", 0.8333, 0.5, 0.1638], ["Si", 0.0, 0.8333, 0.1638], ["Si", 0.0, 0.3333, 0.1638], ["C", 1.0, 0.5, 0.1773], ["C", 0.1667, 0.8333, 0.1773], ["C", 0.0, 0.0, 0.1773], ["C", 0.1667, 0.3333, 0.1773], ["C", 0.3333, 0.6667, 0.1773], ["C", 0.3333, 0.1667, 0.1773], ["C", 0.5, 0.5, 0.1773], ["C", 0.6667, 0.8333, 0.1773], ["C", 0.5, 1.0, 0.1773], ["C", 0.6667, 0.3333, 0.1773], ["C", 0.8333, 0.6667, 0.1773], ["C", 0.8333, 0.1667, 0.1773], ["Si", 1.0, 0.5, 0.2184], ["Si", 0.1667, 0.8333, 0.2184], ["Si", 0.0, 0.0, 0.2184], ["Si", 0.1667, 0.3333, 0.2184], ["Si", 0.3333, 0.6667, 0.2184], ["Si", 0.3333, 0.1667, 0.2184], ["Si", 0.5, 0.5, 0.2184], ["Si", 0.6667, 0.8333, 0.2184], ["Si", 0.5, 1.0, 0.2184], ["Si", 0.6667, 0.3333, 0.2184], ["Si", 0.8333, 0.6667, 0.2184], ["Si", 0.8333, 0.1667, 0.2184], ["C", 0.1667, 0.6667, 0.2321], ["C", 0.3333, 0.0, 0.2321], ["C", 0.1667, 0.1667, 0.2321], ["C", 0.3333, 0.5, 0.2321], ["C", 0.5, 0.8333, 0.2321], ["C", 0.5, 0.3333, 0.2321], ["C", 0.6667, 0.6667, 0.2321], ["C", 0.8333, 0.0, 0.2321], ["C", 0.6667, 0.1667, 0.2321], ["C", 0.8333, 0.5, 0.2321], ["C", 0.0, 0.8333, 0.2321], ["C", 0.0, 0.3333, 0.2321], ["H", 0.1667, 0.6667, 0.2553], ["H", 0.3333, 0.0, 0.2553], ["H", 0.1667, 0.1667, 0.2553], ["H", 0.3333, 0.5, 0.2553], ["H", 0.5, 0.8333, 0.2553], ["H", 0.5, 0.3333, 0.2553], ["H", 0.6667, 0.6667, 0.2553], ["H", 0.8333, 0.0, 0.2553], ["H", 0.6667, 0.1667, 0.2553], ["H", 0.8333, 0.5, 0.2553], ["H", 0.0, 0.8333, 0.2553], ["H", 0.0, 0.3333, 0.2553], ["O", 0.8757, 0.1447, 0.7302], ["O", 0.6447, 0.8139, 0.9631], ["O", 0.7151, 0.9807, 0.6813], ["O", 0.1374, 0.6662, 0.679], ["Ge", 0.2705, 0.8933, 0.8598], ["O", 0.9898, 0.8107, 0.6787], ["Ge", 0.1762, 0.5743, 0.6519], ["Al", 0.7148, 0.8332, 0.6997], ["O", 0.4156, 0.7215, 0.8616], ["O", 0.6702, 0.3062, 0.8496], ["O", 0.4281, 0.2955, 0.9], ["O", 0.8316, 0.1955, 0.6316], ["O", 0.6394, 0.1524, 0.9135], ["O", 0.4651, 0.5996, 0.9124], ["Ge", 0.8289, 0.667, 0.665], ["O", 0.1439, 0.0664, 0.9155], ["Ge", 0.0411, 0.2891, 0.7439], ["Ge", 0.5698, 0.009, 0.7753], ["O", 0.6799, 0.3414, 0.6294], ["O", 0.8547, 0.3048, 0.685], ["O", 0.2126, 0.7604, 0.8859], ["O", 0.3871, 0.151, 0.7361], ["O", 0.7065, 0.3412, 0.7331], ["Al", 0.6312, 0.1544, 0.8711], ["Ge", 0.3269, 0.6903, 0.8949], ["O", 0.2967, 0.3116, 0.8011], ["O", 0.8919, 0.9594, 0.8792], ["Ge", 0.4997, 0.6575, 0.9484], ["Al", 0.8217, 0.3449, 0.6484], ["Ge", 0.8589, 0.4436, 0.7108], ["O", 0.873, 0.8892, 0.722], ["O", 0.5525, 0.2045, 0.683], ["O", 0.4871, 0.4953, 0.7535], ["Ge", 0.3629, 0.4336, 0.6615], ["O", 0.1635, 0.8114, 0.629], ["O", 0.4985, 0.5091, 0.9652], ["Ge", 0.1525, 0.833, 0.6659], ["O", 0.4644, 0.8305, 0.9179], ["O", 0.6479, 0.8342, 0.6303], ["Al", 0.3048, 0.7774, 0.7991], ["Ge", 0.2782, 0.9725, 0.7478], ["O", 0.8289, 0.1989, 0.962], ["O", 0.7218, 0.9725, 0.7744], ["O", 0.2825, 0.9893, 0.6806], ["O", 0.1701, 0.8522, 0.9647], ["O", 0.0152, 0.4403, 0.7303], ["O", 0.0993, 0.9017, 0.7544], ["O", 0.1663, 0.3507, 0.9646], ["Al", 0.0167, 0.9224, 0.8926], ["O", 0.4359, 0.8169, 0.6784], ["O", 0.8473, 0.4434, 0.9198], ["O", 0.8976, 0.4587, 0.8089], ["O", 0.3471, 0.1493, 0.6271], ["Ge", 0.4806, 0.992, 0.9298], ["O", 0.3355, 0.0145, 0.9225], ["Al", 0.3124, 0.1161, 0.8944], ["O", 0.7386, 0.8612, 0.8282], ["Ge", 0.3697, 0.4901, 0.7265], ["Ge", 0.071, 0.5008, 0.7997], ["O", 0.6888, 0.5649, 0.9024], ["O", 0.4849, 0.496, 0.6323], ["O", 0.4374, 0.0527, 0.8699], ["Ge", 0.7053, 0.3309, 0.8133], ["O", 0.3223, 0.1631, 0.9662], ["O", 0.6993, 0.6939, 0.6795], ["O", 0.7376, 0.0909, 0.8584], ["Ge", 0.4353, 0.8075, 0.7153], ["O", 0.0228, 0.1561, 0.6815], ["O", 0.0046, 0.4889, 0.6313], ["O", 0.3068, 0.6207, 0.7291], ["O", 0.2761, 0.8253, 0.7274], ["O", 0.2308, 0.8324, 0.8254], ["O", 0.5578, 0.0279, 0.7348], ["O", 0.0154, 0.9957, 0.9649], ["O", 0.2282, 0.4757, 0.6734], ["O", 0.8207, 0.6461, 0.9621], ["O", 0.2978, 0.2488, 0.6701], ["O", 0.9976, 0.1438, 0.8293], ["O", 0.5079, 0.9986, 0.6305], ["Al", 0.3942, 0.1514, 0.6625], ["O", 0.061, 0.3475, 0.7822], ["Al", 0.1073, 0.2147, 0.8003], ["O", 0.4459, 0.4808, 0.8582], ["O", 0.8208, 0.5028, 0.6769], ["Al", 0.1358, 0.6352, 0.7355], ["Al", 0.8673, 0.147, 0.6893], ["O", 0.177, 0.3199, 0.6288], ["Ge", 0.1772, 0.011, 0.9494], ["O", 0.5827, 0.7907, 0.7268], ["Al", 0.9243, 0.7744, 0.744], ["Ge", 0.864, 0.9835, 0.7537], ["Ge", 0.5072, 0.4763, 0.8927], ["Al", 0.5764, 0.9138, 0.6526], ["O", 0.8387, 0.6587, 0.6285], ["O", 0.0334, 0.1196, 0.7668], ["O", 0.1964, 0.5323, 0.9116], ["Ge", 0.4698, 0.4389, 0.7898], ["O", 0.3209, 0.6625, 0.6283], ["O", 0.491, 0.8309, 0.7934], ["O", 0.6118, 0.406, 0.7958], ["O", 0.0258, 0.0118, 0.6298], ["O", 0.2402, 0.5778, 0.818], ["O", 0.0222, 0.508, 0.965], ["Ge", 0.7583, 0.2889, 0.9414], ["Al", 0.161, 0.4941, 0.9479], ["Ge", 0.5528, 0.1863, 0.7199], ["O", 0.9508, 0.6288, 0.7303], ["O", 0.8122, 0.799, 0.7716], ["Ge", 0.8352, 0.6053, 0.9254], ["O", 0.1752, 0.9858, 0.8684], ["O", 0.3714, 0.9588, 0.7785], ["Ge", 0.8417, 0.0147, 0.8487], ["O", 0.6511, 0.3232, 0.9648], ["O", 0.3347, 0.6486, 0.9644], ["O", 0.1513, 0.6525, 0.775], ["O", 0.2088, 0.3278, 0.7319], ["O", 0.6651, 0.1762, 0.7925], ["Al", 0.1174, 0.1633, 0.6518], ["O", 0.9705, 0.763, 0.9107], ["Al", 0.406, 0.5924, 0.8381], ["O", 0.46, 0.5003, 0.695], ["O", 0.5168, 0.0071, 0.966], ["O", 0.5171, 0.6102, 0.8062], ["Al", 0.6597, 0.7971, 0.7955]]}, "definitions": "The barrier for holes is the channel's valence edge less the insulator's, and that for electrons is the insulator's conduction edge less the channel's. By our own rule, the glass's valence edge passes over one filled level for every 20 anions, which in oxides usually puts it 0.2 to 0.7 eV under the highest, and with nitrogen can put it further. Its conduction edge passes over up to as many empty levels that are spread over fewer than ten atoms.", "run_times": ["r²SCAN and HSE06 on the channel's crystal (8 atoms): 8 s on 16 vCPUs (Intel Xeon).", "melt, quench and vibrations of the glass with PET-MAD, 6 runs (112 atoms): 2,410 to 2,509 s each on 4 vCPUs (AMD EPYC).", "r²SCAN relaxation of the glass in the DFT code, 6 runs (112 atoms): 117 to 485 s each on 16 vCPUs (AMD EPYC, Intel Xeon).", "levels of the glass in the DFT code, once with HSE06 and twice with dielectric-dependent PBE0, 6 runs (112 atoms): 287 to 1,444 s each on 16 vCPUs (AMD EPYC, Intel Xeon).", "melt and quench of the insulator on the channel with PET-MAD, 10 runs (292 atoms): 1,281 to 2,148 s each on 16 vCPUs (AMD EPYC, Intel Xeon).", "r²SCAN relaxation of the stack in the DFT code, 10 runs (388 atoms): 254 to 782 s each on 16 vCPUs (Intel Xeon)."]}